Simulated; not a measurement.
{"formula": "SrY2Si3O10", "space_group": "P2_1/m", "property": "effective masses", "method": {"name": "r²SCAN without spin–orbit coupling or phonons, as the bare bands' conductivity masses, averaged over each edge's carriers at 300 K", "program": "The DFT code and BoltzTraP2 26.3.1", "known_error": "We have no test on bands as narrow as its holes', whose masses depend strongly on the functional, and whose real carriers often hop as small polarons, while in our tests the electrons' masses of 12 semiconductors were 8% off HSE06's."}, "notes": ["A carrier's mass is the harmonic mean over directions.", "The distance to the next band is the least at one k-point, among the states within 0.1 eV of the edge.", "Coordinates of k are in the reciprocal axes of the conventional cell.", "The remaining notes are on the crystal's structure and ground state.", "The gap in r²SCAN is typically 20 to 30% too narrow, by our tests."], "caution": "The crystal's structure or ground state is in some doubt; see the notes after the results.", "structure": {"cell": {"a": 5.432, "b": 11.851, "c": 6.819, "beta": 105.75}, "sites": [["Sr", "2e", 0.2293, 0.25, 0.5149], ["Y", "4f", 0.171, 0.5967, 0.184], ["Si", "2e", 0.4092, 0.25, 0.0275], ["Si", "4f", 0.3005, 0.5596, 0.7028], ["O", "2e", 0.1203, 0.25, 0.878], ["O", "2e", 0.6171, 0.25, 0.8968], ["O", "4f", 0.1156, 0.5465, 0.8548], ["O", "4f", 0.1476, 0.6243, 0.4987], ["O", "4f", 0.4213, 0.0605, 0.6696], ["O", "4f", 0.4465, 0.1396, 0.1791]], "relaxed_in": "r²SCAN", "starting_structure": "a guess, made by putting other elements into a known structure and scaling its cell"}, "values": {"electron_mass_mₑ": 0.49, "electron_masses_by_direction_mₑ": {"at 14° from a": 0.48, "along b": 0.49, "at 14° from the normal to the ab plane": 0.51}, "electron_density_of_states_mass_mₑ": 0.49, "effective_density_of_conduction_states_at_300_K_per_cm3": 8.5e+18, "conduction_bottom_at": "Γ", "distance_to_the_next_conduction_band_eV": 0.7, "hole_mass_mₑ": 5.4, "hole_masses_by_direction_mₑ": {"at 19° from c": 3.2, "along b": 6.8, "at 19° from the normal to the bc plane": 10}, "hole_density_of_states_mass_mₑ": 6.0, "effective_density_of_valence_states_at_300_K_per_cm3": 3.7e+20, "valence_top_at": "zone-boundary point k = (0, 0, 0.5)", "distance_to_the_next_valence_band_eV": 0.0}, "ground_state": {"method": "r²SCAN", "program": "dft", "energy_above_hull_meV_per_atom": 9, "magnetic_order": "none"}, "notes_on_the_results": {"notes": ["The remaining notes are on the crystal's structure and ground state.", "The crystal lies 9 meV per atom above another structure of this formula, a measured one (COD 9016530) in space group P-1."]}, "run_times": {"this_property": ["r²SCAN single point with band energies, 5 runs (32 atoms, 24 k-points): from 14 s (bands at 44 k-points) to 36 s (bands at 320 k-points) on 16 vCPUs (AMD EPYC), summing to 2.3 min.", "BoltzTraP2, band interpolation and Boltzmann transport (32 atoms, 8 bands, 475 irreducible k-points): 5 s on 4 vCPUs (AMD EPYC).", "Together these used 37 vCPU-minutes."]}}